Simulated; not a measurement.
{"formula": "CoTaTe2", "space_group": "P3m1", "property": "band gap", "method": {"name": "HSE06, without phonons or spin–orbit coupling, but for the values that name the coupling", "program": "dft", "known_error": "In our tests on eight compounds of Cr, Fe, Co or Ni without moments, HSE06's gap was always wider than the measured one, by 0.5 to 2.3 eV, about as much as it lay above plain r²SCAN's."}, "notes": ["If this gap lies between the filled and the empty d levels of Co, HSE06 may overstate it, since in pyrite it sets such levels over 1 eV farther apart than GW does (Zhang and Jiang, 2021, Front. Chem. 9, 747972).", "HSE06's band edges were sought on its k-mesh, at points where the ground state's bands lie at or near their edges, and where its own levels pointed to a narrower gap. So a place that symmetry doesn't fix is usually taken from those bands, and is only rough.", "The change that spin–orbit coupling makes to the gap is from HSE06 made self-consistent with it.", "Coordinates of k are in the reciprocal axes of the conventional cell."], "values": {"band_gap_eV": 0.84, "gap_type": "indirect", "valence_top_at": "Γ", "conduction_bottom_at": "near k = (0, 0.25, 0.4)", "least_direct_gap_eV": 1.13, "least_direct_gap_at": "near k = (0.06, 0.01, 0)", "band_gap_with_spin_orbit_eV": 0.71, "least_direct_gap_with_spin_orbit_eV": 1.06}, "structure": {"cell": {"a": 3.975, "c": 6.916}, "sites": [["Co", "1a", 0, 0, 0], ["Ta", "1b", "1/3", "2/3", 0.1212], ["Te", "1a", 0, 0, 0.364], ["Te", "1c", "2/3", "1/3", 0.831]], "relaxed_in": "r²SCAN+rVV10", "starting_structure": "a calculated one from the Alexandria database"}, "ground_state": {"method": "r²SCAN+rVV10", "program": "dft", "energy_above_hull_meV_per_atom": 0, "band_gap_eV": 0.53, "band_gap_with_spin_orbit_eV": 0.4, "magnetic_order": "none"}, "run_times": {"this_property": ["HSE06 single point with band energies, 2 runs (4 atoms): 11 s (75 k-points, bands at 4 k-points) and 24 s (196 k-points, bands at 7 k-points) on 16 vCPUs (AMD EPYC).", "HSE06 single point (4 atoms, 196 k-points): 15 s on 16 vCPUs (AMD EPYC).", "HSE06+SOC single point with band energies (4 atoms, 75 k-points, bands at 4 k-points): 85 s on 16 vCPUs (AMD EPYC).", "Together these used 36 vCPU-minutes."]}}